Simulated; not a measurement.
{"formula": "Ba5Ge2Br2", "space_group": "Cmce", "property": "orbital make-up of the electronic states", "method": {"name": "r²SCAN+rVV10, with Löwdin's projections of the states", "program": "our DFT code", "known_error": "In our tests on 61 crystals, our DFT code and VASP agreed within 0.05 eV on a centre and 1 point on a share nine times in ten, but another choice of orbitals often changes a share by 10 to 60% of itself, and typically moves a centre by 0.1 eV, or by 0.3 for an early metal's d and 0.7 for a metal's p."}, "notes": ["Our DFT code projects the states on free atoms' orbitals, made orthogonal by Löwdin's method, and our own script averages over energy, so counts and shares are approximate.", "A shell's centre is the mean energy of the middle 80% of its filled states, over all its element's atoms, and its marks are the means around their 10% and 90% points. Its count includes its share of the bonds, so a formally empty shell has one too.", "Energies are from the valence-band top, and states are counted down to −17 eV. A shell may have gaps between its marks, so its centre is a mean and needn't be a level. Weight in a distant band can pull a mark far out, and the centre too.", "The shares of the highest filled and the lowest empty state are means over any states that are degenerate with them. Those within 0.3 eV can differ, since a flatter band nearby can outweigh that state.", "The rest of the states lies in shells that aren't named, such as most elements' outer s, or in no orbital, as between the atoms. At the lowest empty state it is so large that the named shells are a poor description. Most metals' empty p shells aren't projected on, so their neighbours' counts and shares take in part of that weight.", "The empty d shell of Ba is projected on for the shares, and not for the counts.", "The d shell of Ba is wide enough to take in part of the neighbours' states, so its weight in the filled states can be too high.", "These states are calculated without spin–orbit coupling, which would split Ba 5p and Br 4p."], "caution": "The crystal's structure or ground state is in some doubt; see the notes after the results.", "values": {"filled_shells": {"Ba 5p": {"electrons_per_atom": 5.9, "centre_eV": -14.23, "lower_mark_eV": -14.6, "upper_mark_eV": -13.8}, "Ge 4s": {"electrons_per_atom": 1.7, "centre_eV": -7.05, "lower_mark_eV": -7.4, "upper_mark_eV": -6.8}, "Ge 4p": {"electrons_per_atom": 4.4, "centre_eV": -0.88, "lower_mark_eV": -2.2, "upper_mark_eV": -0.3}, "Br 4p": {"electrons_per_atom": 5.8, "centre_eV": -5.35, "lower_mark_eV": -5.6, "upper_mark_eV": -5.1}}, "shares_within_0.3_eV_of_the_valence_band_top_percent": {"Ge 4p": 50, "Ba 5d": 43, "Br 4p": 1, "the rest": 6}, "shares_within_0.3_eV_of_the_conduction_band_bottom_percent": {"Ba 5d": 55, "Ge 4p": 7, "Ge 4s": 4, "Br 4p": 1, "the rest": 33}, "shares_of_the_highest_filled_state_percent": {"Ge 4p": 57, "Ba 5d": 36, "Br 4p": 3, "the rest": 4}, "shares_of_the_lowest_empty_state_percent": {"Ge 4s": 14, "Ba 5d": 7, "Ge 4p": 3, "the rest": 76}}, "structure": {"cell": {"a": 16.388, "b": 9.255, "c": 9.272}, "sites": [["Ba", "4a", 0, 0, 0], ["Ba", "16g", 0.119, 0.1436, 0.3596], ["Ge", "8f", 0, 0.1599, 0.6598], ["Br", "8d", 0.2028, 0, 0]], "relaxed_in": "r²SCAN+rVV10", "starting_structure": "a calculated one from the Alexandria database"}, "ground_state": {"method": "r²SCAN+rVV10", "program": "our DFT code", "energy_above_hull_meV_per_atom": 46, "magnetic_order": "none"}, "notes_on_the_results": {"notes": ["The highest energy at which Ba 5p holds most of the states is −13.72 eV, and the next band begins 6.35 eV above that.", "The remaining notes are on the crystal's structure and ground state.", "In r²SCAN+rVV10, a gap as narrow as this crystal's is often half the real one, or less."]}, "run_times": {"this_property": ["Our DFT code, r²SCAN+rVV10 single point with density of states, 2 runs (18 atoms, 4×4×4 k-mesh, 294-point k-mesh for the density of states): 83 to 90 s each on 16 vCPUs (Intel Xeon).", "Of these, the runs added for the analysis of the shells (methods run: r²SCAN+rVV10) used 24 vCPU-minutes.", "Of these, the runs added for the analysis of the band edges (methods run: r²SCAN+rVV10) used 22 vCPU-minutes.", "A calculation may also rest on runs that weren't added for it."]}}